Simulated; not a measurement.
{"formula": "ScFeCo2Sb2", "space_group": "Pmn2_1", "property": "electric field gradients and quadrupole couplings", "method": {"name": "r²SCAN", "program": "dft", "known_error": "In our tests on 74 crystals, none a known magnet or with a U, 83 quadrupole couplings lay typically 10% from the measured ones, but small ones can be far off, and in four salts with nearly degenerate d orbitals Fe's Mössbauer splittings were mostly 1.6 to 3 times too large."}, "notes": ["The gradients are for atoms at rest. Vzz is the tensor's principal value of largest size. A coupling is the size of eQVzz/h, for the isotope's tabulated quadrupole moment Q (Stone, IAEA, INDC(NDS)-0833, 2021). A site's number counts its element's sites in the structure's order.", "Spin–orbit coupling is left out, which can move the gradients at and beside Sb. In our tests it moved some heavy elements' by next to nothing, and Bi's in Bi₂Se₃ by over half.", "The gradients are those of the magnetic state, whose order, uneven filling of the orbitals or slight distortion can give a site a gradient or an asymmetry that the structure's symmetry forbids. Where it makes a site's atoms differ, the largest is given. An NQR line leaves out the hyperfine field of that order, which would split it.", "The remaining notes are on the crystal's structure and ground state.", "r²SCAN puts the magnetic metals Cr, Fe and Co too low in energy beside many of their compounds, so one that has been made can seem unstable, most of all where that element is among its competing phases.", "r²SCAN can give a metal moments that are too large, or that the real one lacks, and can choose the wrong order."], "caution": "Some of these results are doubtful; see the notes after them.", "values": {"sites": {"Sc": {"Vzz_1e21_V_per_m2": 0.87, "asymmetry": 0.39, "isotope": "45Sc", "quadrupole_coupling_size_MHz": 4.61, "highest_NQR_line_MHz": 0.971}, "Fe": {"Vzz_1e21_V_per_m2": 0.59, "asymmetry": 0.27}, "Co1": {"Vzz_1e21_V_per_m2": -2.26, "asymmetry": 0.3, "isotope": "59Co", "quadrupole_coupling_size_MHz": 23.0, "highest_NQR_line_MHz": 4.87}, "Co2": {"Vzz_1e21_V_per_m2": 6.4, "asymmetry": 0.54, "isotope": "59Co", "quadrupole_coupling_size_MHz": 65.0, "highest_NQR_line_MHz": 13.5}, "Sb1": {"Vzz_1e21_V_per_m2": 7.57, "asymmetry": 0.29, "Vzz_axis": "at 43° to its shortest bond (to Co)", "isotope": "121Sb", "quadrupole_coupling_size_MHz": 99.4, "highest_NQR_line_MHz": 29.3}, "Sb2": {"Vzz_1e21_V_per_m2": -5.31, "asymmetry": 0.86, "Vzz_axis": "at 52° to its shortest bond (to Co)", "isotope": "121Sb", "quadrupole_coupling_size_MHz": 69.8, "highest_NQR_line_MHz": 18.9}}}, "structure": {"cell": {"a": 4.205, "b": 8.298, "c": 5.937}, "sites": [["Sc", "2a", 0, 0.121, 0], ["Fe", "2a", 0, 0.6185, 0.0116], ["Co", "2a", 0, 0.3894, 0.2674], ["Co", "2a", 0, 0.8574, 0.2461], ["Sb", "2a", 0, 0.1323, 0.4997], ["Sb", "2a", 0, 0.6249, 0.5237]], "relaxed_in": "r²SCAN", "starting_structure": "a calculated one from the Open Quantum Materials Database"}, "ground_state": {"method": "r²SCAN", "program": "dft", "energy_above_hull_meV_per_atom": 165, "magnetic_order": "ferrimagnetic"}, "notes_on_the_results": {"notes": ["By Löwdin's projections, Sb1's p orbital along the axis of Vzz holds 1.26 electrons, and the two across it 1.30 each on average; Sb2's p orbital along the axis of Vzz holds 1.29 electrons, and the two across it 1.27 each on average. These counts move charge from anions to cations, so they compare only between sites with like neighbours, and to about 0.03 electron. In our tests an imbalance of under 0.2 electron followed the gradient poorly.", "At Sc, Fe, Co1 and Co2, a coarser mesh of k-points may change the gradient by up to a quarter, or by 0.04 × 10²¹ V/m² where it is small.", "Where the asymmetry is near 1, Vzz's sign and axis say little."]}, "run_times": {"this_property": ["r²SCAN single point with electric field gradients, 2 runs (12 atoms, spin-polarised): 49 s (420 k-points) and 3.7 min (880 k-points) on 16 vCPUs.", "r²SCAN single point (12 atoms, 432 k-points, spin-polarised): 3.5 min on 16 vCPUs (Intel Xeon).", "Together these used 2.1 vCPU-hours."]}}